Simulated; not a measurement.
{"formula": "La3Ni", "space_group": "Pnma", "property": "relaxed structure and ground state", "method": {"name": "vdW-DF2", "program": "VASP 6.6.1", "in_general": "The crystal is relaxed with density functional theory in VASP, a plane-wave PAW code, using vdW-DF2, a nonlocal van der Waals functional, with spin. DFT starts from a learned potential's guess (PET-MAD or PET-OMat) where that lies near the starting structure, and from the starting structure too where the guess goes far. A few collinear magnetic orders are tried wherever a moment survives, and the relaxation keeps the starting symmetry unless such an order lowers it. All this is at 0 K, for perfectly ordered crystals, without zero-point energy, spin–orbit coupling or a Hubbard U. VASP gives the energies, forces and stresses, and our own optimiser moves the atoms and the cell, with the stress corrected for the finite cutoff."}, "values": {"volume_Å3_per_atom": 33.56, "density_g_per_cm3": 5.88, "formation_energy_eV_per_atom": -0.274, "band_gap_eV": 0.0, "magnetic_order": "none"}, "structure": {"cell": {"a": 7.418, "b": 10.613, "c": 6.821}, "sites": [["La", "4c", 0.0365, 0.25, 0.1553], ["La", "8d", 0.175, 0.0696, 0.6719], ["Ni", "4c", 0.38, 0.25, 0.9255]], "relaxed_in": "vdW-DF2", "starting_structure": "a calculated one from the Materials Project", "before_relaxation": {"space_group": "Pnma", "cell": {"a": 7.111, "b": 10.253, "c": 6.682}, "sites": [["La", "4c", 0.0423, 0.25, 0.1447], ["La", "8d", 0.1628, 0.0697, 0.6754], ["Ni", "4c", 0.3789, 0.25, 0.9331]]}}, "notes_on_the_results": {"notes": ["Relaxed La₃Ni: space group Pnma, 16 atoms in the primitive cell, 33.56 Å³ per atom, 5.88 g/cm³", "Neighbours: La1 has 2 Ni at 2.99 and 3.09 Å (144° apart) and 10 La at 3.92 to 4.01 Å. La2 has 3 Ni (1 at 2.98, 1 at 3.00 and 1 at 3.81 Å, the nearest two 95° apart) and 10 La at 3.80 to 4.01 Å. Ni has 8 La (6 at 2.98 to 3.09 and 2 at 3.81 Å).", "Formation energy: −0.274 eV per atom, from double hcp La (space group P6_3/mmc) and ferromagnetic fcc Ni (space group Fm-3m).", "Magnetism: no moments. No lower state came from starting with parallel or opposed spins.", "Band gap (vdW-DF2): none, so it is a metal. The density of states at the Fermi level, averaged over about 0.1 eV, is 1.36 per eV per atom."]}, "run_times": {"this_calculation": ["VASP, vdW-DF2 single point, 19 runs (16 atoms): from 3.8 min (12 k-points, spin-polarised, light settings) to 15 min (48 k-points, spin-polarised, light settings) on 32 vCPUs, summing to 2.8 h.", "The learned potential PET-OMat, finite-difference Hessian to precondition DFT's relaxation (16 atoms): 7 s on 4 vCPUs (Intel Xeon).", "VASP, vdW-DF2 relaxation (16 atoms, 36 k-points, 6 steps): 26 min on 32 vCPUs (AMD EPYC).", "VASP, vdW-DF2 single point with band energies (16 atoms, 90 k-points, bands at 70 k-points): 32 min on 32 vCPUs (AMD EPYC).", "Together these used 121 vCPU-hours."]}}